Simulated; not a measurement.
{"material": "amorphous Si₆₉P₁₇Ca₁₄ oxide", "nominal_atomic_percent": {"Ca": 4.75, "O": 66.04, "P": 5.77, "Si": 23.43}, "how_its_cells_were_made": "The learned potential PET-MAD-S 1.6 cooled 6 melts of about 102 atoms (starting temperature 4200 to 4500 K) at 92 to 99 K/ps, with its pressure corrected to DFT's, to 45% of their starting temperature, and then to 300 K in a few ps. VASP, in r²SCAN+rVV10 without spin, then relaxed each glass's atoms and volume at 0 K. Springs kept the hot anions from pairing. So fast a quench leaves more disorder than a real glass has, and the composition may really crystallise or unmix.", "cell": "Number 5 of 6. One cell's values scatter about the glass's.", "atoms_in_the_cell": {"Ca": 5, "O": 68, "P": 6, "Si": 24}, "structure": {"method": "A learned potential's quench, last relaxed in r²SCAN+rVV10 by our DFT code.", "cubic_cell_side_angstrom": 11.057, "positions_angstrom": {"Ca": [[7.46, 5.65, 7.39], [0.08, 2.09, 0.91], [0.02, 6.78, 2.06], [9.14, 5.42, 0.04], [3.56, 7.18, 0.62]], "O": [[10.85, 2.74, 7.72], [2.05, 3.33, 10.99], [7.6, 10.76, 6.21], [3.45, 10.44, 5.55], [9.77, 1.06, 5.38], [5.78, 3.65, 8.35], [8.09, 10.96, 3.73], [6.3, 7.52, 7.95], [1.3, 0.74, 6.81], [4.04, 8.02, 7.02], [8.32, 3.29, 8.27], [2.72, 10.17, 8.09], [3.16, 3.91, 4.47], [6.41, 7.52, 0.44], [1.11, 0.11, 1.51], [0.54, 10.03, 3.62], [4.04, 1.7, 10.04], [10.01, 4.7, 2.04], [9.91, 2.22, 2.91], [10.29, 9.32, 10.18], [0.28, 7.52, 4.46], [9.7, 9.5, 5.28], [7.01, 1.01, 1.72], [8.12, 9.98, 8.65], [4.92, 5.87, 10.44], [7.04, 2.37, 10.41], [10.35, 0.35, 8.66], [5.26, 7.04, 5.03], [5.62, 2.74, 4.15], [2.94, 10.13, 2.98], [0.99, 5.16, 4.01], [0.03, 7.61, 8.36], [1.16, 9.3, 6.11], [1.81, 8.5, 10.01], [5.49, 5.19, 3.41], [3.4, 10.45, 10.67], [0.63, 5.83, 6.58], [4.33, 7.29, 2.69], [10.07, 3.21, 10.3], [6.82, 7.29, 3.15], [5.44, 10.71, 3.67], [2.11, 5.53, 1.19], [3.45, 1.41, 4.14], [9.68, 3.76, 4.7], [9.18, 6.78, 6.67], [8.61, 0.28, 10.76], [1.53, 1.56, 9.3], [1.71, 3.32, 2.28], [3.14, 3.64, 8.57], [1.47, 8.61, 1.75], [8.91, 7.48, 1.56], [5.82, 0.09, 10.65], [7.67, 3.79, 3.06], [10.99, 6.82, 10.89], [2.68, 6.73, 5.26], [4.29, 5.35, 6.94], [7.39, 5.93, 9.69], [4.08, 3.86, 1.39], [6.86, 4.57, 5.59], [4.36, 8.53, 9.35], [6.71, 1.17, 8.14], [4.26, 2.68, 6.43], [4.21, 0.92, 1.42], [5.6, 9.91, 7.71], [10.09, 5.15, 8.56], [0.9, 2.5, 4.62], [6.96, 5.14, 0.89], [7.02, 9.5, 1.86]], "P": [[4.37, 0.56, 0.02], [5.43, 6.71, 3.49], [1.5, 9.99, 2.35], [5.18, 8.44, 8.01], [6.37, 5.99, 10.85], [2.66, 4.12, 1.22]], "Si": [[2.97, 9.45, 9.47], [6.81, 10.81, 2.76], [7.41, 7.92, 1.7], [9.88, 3.55, 8.76], [2.2, 10.45, 6.58], [9.25, 3.8, 3.09], [0.13, 9.09, 4.89], [6.52, 4.1, 4.14], [10.43, 6.39, 7.51], [1.69, 3.7, 3.88], [2.71, 2.59, 9.7], [9.37, 10.48, 9.57], [4.06, 6.68, 6.06], [0.46, 1.32, 8.08], [4.39, 3.84, 7.55], [0.2, 8.01, 9.91], [10.35, 2.29, 4.53], [6.95, 2.62, 8.81], [7.04, 10.72, 7.7], [7.17, 0.95, 0.13], [8.79, 10.83, 5.15], [3.88, 10.92, 4.03], [4.17, 2.67, 4.8], [1.13, 6.3, 5.15]]}}, "density": {"method": "The volume that VASP's r²SCAN+rVV10 gave after the learned potential's quench.", "known_error": "It was 4% from the measured density (root mean square) in 45 oxide glasses and dense films.", "g_per_cm3": 2.64}, "thermal_conductivity": {"method": "Calculated by the harmonic theory of Allen and Feldman, in r²SCAN+rVV10 without spin, by our plane-wave PAW DFT code. That relaxed the cell's atoms again at its volume, to 0.003 eV/Å, and found its force constants by perturbation theory, at 500 eV and Γ. They were interpolated to 4×4×4 wavevectors, with the long-ranged forces of the Born charges. A mode's diffusivity sums its couplings to the others by the heat flux, and we gave that sum's delta function a Gaussian's standard deviation of 1.4 meV, which is four spacings of the lower half of the modes. The modes have Bose–Einstein statistics, and the structure is frozen at every temperature. Anharmonicity, the long free paths of sound waves, any electrons' heat and a film's interfaces are left out.", "known_error": "It usually reads low, and it failed its check on films. For about 55 bulk oxide glasses at room temperature, it gave a median 0.8 of the measured value, and 0.65 to 1.1 for eight in ten. About a quarter of those were measured as diffusivities, which we multiplied by our own heat capacities. For 19 oxide and nitride films the median was 0.8 too, but that range was 0.5 to 1.6, and it predicted the changes between one laboratory's films no better than assuming none. In–Zn and In–Ga–Zn oxides read 0.45 to 0.75, and no oxide of Hf or Zr could be checked. Other temperatures are nearly unchecked, and the cold values can be much lower still, as Si₃N₄'s was at 100 K.", "at_300_k_w_per_m_k": 0.91, "along_x_y_and_z_at_300_k_w_per_m_k": [1.03, 0.892, 0.808], "by_temperature_w_per_m_k": {"100 K": 0.462, "150 K": 0.64, "200 K": 0.76, "250 K": 0.846, "300 K": 0.91, "400 K": 0.998, "500 K": 1.05, "600 K": 1.09}}, "dielectric_response": {"method": "Perturbation theory in r²SCAN+rVV10 by our DFT code, on a shifted 2×2×2 mesh, with the ions' part from the harmonic modes at Γ. One soft mode can dominate that part in a cell.", "known_error": "These weren't themselves checked against measurements. In 356 oxide cells both constants were a median 2% above those of a method in VASP, whose static constant erred by about 25% against measured oxides. That one was 1.6 to 1.8 times too high for five of nine films with much La or Zr, and only 0.4 to 0.6 of the four highest measured constants, those of Nb₂O₅, SrTa₂O₆, LaLuO₃ and a bismuth borate.", "electronic_dielectric_constant": 2.43, "static_dielectric_constant": 5.71, "mean_born_charges_e": {"Ca": 2.41, "O": -1.64, "P": 3.35, "Si": 3.3}}, "run_times": ["r²SCAN+rVV10 relaxation, perturbation theory with a field and Allen–Feldman sums in our DFT code (103 atoms): 602 s on 16 vCPUs (AMD EPYC)."]}